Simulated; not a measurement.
{"formula": "C10H10Cl4N4Zn", "space_group": "C2/c", "property": "relaxed structure and formation energy", "method": {"name": "r²SCAN+rVV10", "program": "dft", "known_error": "On molecular and organic crystals with hydrogen in our tests, none with a Hubbard U, it put 14 formation energies 0.1 eV per atom below their measured enthalpies, and made volumes 5% too small, on average. Its competing phases and elements may have used any of our builds. Put on one zero, their energies agreed within 0.13 meV per atom in nine of ten, but about one magnetic run in fifty ended in another state."}, "notes": ["The hull is built from a list of measured and predicted phases of these elements, in the same method. Most of those were relaxed by a learned potential and then loosely by DFT, which in a few left the potential's cell as it was.", "The formation energy leaves out zero-point energy, which matters with so much hydrogen, and in our tests those of compounds rich in N–H bonds lay 0.06 to 0.19 eV per atom below their measured enthalpies.", "The cohesive energy is relative to free atoms, and not to free molecules.", "An organic compound can lie far above the hull and still keep, since its bonds change only over high barriers.", "The groups are judged by their atoms' distances, and leave out bonds to metals.", "A label such as C1 counts that element's sites, in the structure's order.", "The formation energy is relative to hcp Zn, graphite, N₂ molecules, H₂ molecules and Cl₂ molecules.", "Our list of phases has no other structure of this formula, so none was compared.", "In a crystal of molecules, the gap in r²SCAN+rVV10 was typically 35 to 45% narrower than by G₀W₀ in our tests."], "values": {"formation_energy_eV_per_atom": -0.264, "energy_above_hull_meV_per_atom": 226, "cohesive_energy_eV_per_atom": 4.63, "band_gap_eV": 3.82, "gap_is_direct": true, "least_direct_gap_eV": 3.82, "density_g_per_cm3": 1.89, "volume_Å3_per_atom": 11.94, "magnetic_order": "none", "covalent_groups_of_non_metals_per_formula_unit": {"C5H5ClN2": 2}, "dimensions_of_bonding": 0, "is_polar": false, "nearest_neighbours_Å": {"N–H": 1.01, "C–H": 1.08, "C–N": 1.34, "C–Cl": 1.73, "Zn–N": 2.02, "Zn–Cl": 2.27}, "neighbours": {"Zn": "2 N at 2.02 Å (122° apart) and 2 Cl at 2.27 Å [ZnN₂Cl₂ tetrahedron, angles 106 to 122°]", "C1": "1 N at 1.34 Å, 1 C at 1.37 Å (N–C–C 125°) and 1 Cl at 1.73 Å", "C2 and C3": "1 H at 1.08 Å and 2 C at 1.37 to 1.41 Å (C–C–C 118 to 119°)", "C4": "1 N at 1.35 Å and 2 C at 1.41 Å", "C5": "1 H at 1.08 Å, 1 N at 1.35 Å and 1 C at 1.37 Å (N–C–C 124°)", "N1": "2 C at 1.34 and 1.35 Å (116° apart) and 1 Zn at 2.02 Å", "N2": "2 H at 1.01 Å (119° apart) and 1 C at 1.35 Å", "H1": "1 N at 1.01 Å, facing 1 Cl at 2.78 Å (N–H···Cl 155°)", "H2, H3 and H5": "1 C at 1.08 Å", "H4": "1 N at 1.01 Å, facing 1 Cl at 2.68 Å (N–H···Cl 157°)", "Cl1": "1 C at 1.73 Å", "Cl2": "1 Zn at 2.27 Å"}, "lowest_mixture_of_other_formulas": [{"formula": "NH4Cl", "space_group": "P-43m", "share_of_atoms": 0.414, "formation_energy_eV_per_atom": -0.706, "structure_is_from": "the Materials Project"}, {"formula": "C", "share_of_atoms": 0.345}, {"formula": "Zn(NH3)2Cl2", "space_group": "Ima2", "share_of_atoms": 0.126, "formation_energy_eV_per_atom": -0.771, "structure_is_by_analogy": true}, {"formula": "ZnCl2", "space_group": "P4_2/nmc", "share_of_atoms": 0.069, "formation_energy_eV_per_atom": -1.424, "structure_is_from": "the Materials Project"}, {"formula": "N2", "space_group": "P4_2/mnm", "share_of_atoms": 0.046, "formation_energy_eV_per_atom": -0.047, "structure_is_from": "the Materials Project"}], "energy_above_that_mixture_meV_per_atom": 226}, "structure": {"cell": {"a": 10.183, "b": 9.779, "c": 14.569, "beta": 107.35}, "sites": [["Zn", "4e", 0, 0.1771, 0.25], ["C", "8f", 0.088, 0.0312, 0.9046], ["C", "8f", 0.1651, 0.0916, 0.9883], ["C", "8f", 0.1614, 0.4228, 0.5081], ["C", "8f", 0.2052, 0.465, 0.9641], ["C", "8f", 0.2472, 0.3713, 0.592], ["N", "8f", 0.1267, 0.0778, 0.3634], ["N", "8f", 0.1252, 0.4127, 0.8805], ["H", "8f", 0.0421, 0.4672, 0.8433], ["H", "8f", 0.0622, 0.3757, 0.4748], ["H", "8f", 0.1258, 0.178, 0.0185], ["H", "8f", 0.1668, 0.3453, 0.8443], ["H", "8f", 0.2177, 0.2841, 0.6269], ["Cl", "8f", 0.0729, 0.0941, 0.6559], ["Cl", "8f", 0.1382, 0.3116, 0.1915]], "relaxed_in": "r²SCAN+rVV10", "before_relaxation": {"source": "a measured one from the Crystallography Open Database", "space_group": "C2/c", "cell": {"a": 10.413, "b": 9.857, "c": 14.995, "beta": 108.32}, "sites": [["Zn", "4e", 0, 0.1738, 0.25], ["C", "8f", 0.0893, 0.0324, 0.904], ["C", "8f", 0.1648, 0.0878, 0.9875], ["C", "8f", 0.1664, 0.4232, 0.5103], ["C", "8f", 0.209, 0.4695, 0.9659], ["C", "8f", 0.2498, 0.3764, 0.5937], ["N", "8f", 0.1262, 0.0727, 0.3618], ["N", "8f", 0.131, 0.4212, 0.8821], ["H", "8f", 0.0616, 0.465, 0.8463], ["H", "8f", 0.0818, 0.384, 0.4831], ["H", "8f", 0.133, 0.1618, 0.0128], ["H", "8f", 0.162, 0.37, 0.8465], ["H", "8f", 0.2194, 0.3047, 0.622], ["Cl", "8f", 0.069, 0.0976, 0.6549], ["Cl", "8f", 0.1335, 0.3041, 0.1913]]}}, "measured": ["Measured at 295 K: a = 10.413 Å, b = 9.857 Å, c = 14.995 Å and β = 108.32° (Zhou et al., Zeitschrift für Kristallographie - New Crystal Structures 222, 249, 2007; COD 8102137). The relaxed volume is 5.2% smaller. In the measured cell, the relaxed fractional coordinates put every atom but H within 0.11 Å of its measured place, and every H within 0.26 Å. A measured place of H is often rough, above all where it was found with X-rays, which hardly see H and put it too near the atom that it is bonded to."], "notes_on_the_results": {"notes": ["DFT reaches this structure both by itself and after a learned potential has taken the relaxation's first steps. No distortion of lower symmetry was looked for, except any that an order of spins or orbitals brings, so the crystal may be unstable against one.", "Its volume ends 5% smaller than in the measured structure from which it began. The calculation leaves out thermal and zero-point expansion.", "The strongest bonds, judged by their lengths, form separate ZnC₁₀N₄H₁₀Cl₄ groups, and the shortest contact between those is H–Cl at 2.49 Å. Between atoms other than H it is Cl–Cl at 3.25 Å.", "No moments survive from a start with parallel spins.", "The band gap is direct, at the zone-boundary point k = (0.5, 0.5, 0). Here k is in the reciprocal axes of the conventional cell."]}, "run_times": {"relaxation_and_ground_state": ["The learned potential PET-MAD, first guess at the structure, which DFT may not use (58 atoms): 34 s on 4 vCPUs (AMD EPYC).", "r²SCAN+rVV10 single point, 2 runs (58 atoms, 18 k-points, spin-polarised): 21 to 25 s each on 16 vCPUs (Intel Xeon).", "r²SCAN+rVV10 relaxation, 4 runs (58 atoms): from 13 s (72 k-points, 2 steps) to 28 s (18 k-points, 12 steps) on 16 vCPUs, summing to 73 s.", "r²SCAN+rVV10 single point with band energies, 3 runs (58 atoms, 18 k-points): from 20 s (bands at 59 k-points) to 25 s (bands at 39 k-points) on 16 vCPUs, summing to 67 s.", "Together these used 52 vCPU-minutes."]}}